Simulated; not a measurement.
{"formula": "HfB12", "space_group": "Fm-3m", "property": "thermal expansion", "method": {"name": "the quasi-harmonic approximation to first order (Grüneisen's relation), by finite displacements in r²SCAN", "program": "The DFT code for the forces and stresses, with our own scripts for the phonons and their sums", "known_error": "In our test of r²SCAN on 24 metals, mostly elements, which left out unsettled results, the mean coefficient near 300 K was typically 10% from the measured one, and nine in ten were within 27%."}, "notes": ["Wavevectors q are in the reciprocal axes of the conventional cell.", "The values leave out spin–orbit coupling."], "structure": {"cell": {"a": 7.373}, "sites": [["Hf", "4a", 0, 0, 0], ["B", "48i", 0.5, 0.1698, 0.1698]], "relaxed_in": "r²SCAN", "starting_structure": "a calculated one from the Materials Project"}, "values": {"mean_linear_expansion_at_300_K_1e-6_per_K": null}, "ground_state": {"method": "r²SCAN", "program": "dft", "energy_above_hull_meV_per_atom": 52, "magnetic_order": "none"}, "notes_on_the_results": {"notes": ["The expansion isn't settled, since its modes vary too much over the zone: a set of wavevectors and a finer one give mean linear coefficients of 7.1 and 5.0 × 10⁻⁶/K. The numbers that follow may be far off, and aren't counted as results. The phonons are frozen waves at 3 special wavevectors, in supercells of up to 52 atoms, with the crystal pulled and pushed by up to 0.8%. As a check, a set that samples the zone more coarsely (2 special wavevectors, in supercells of up to 26 atoms) gives a mean coefficient of 7.1 × 10⁻⁶/K and a mean Grüneisen parameter of 1.80, both at 300 K. Both sets were chosen by the learned potentials PET-OMAD and PET-MAD, which give 5.2 and 4.0 × 10⁻⁶/K for the mean coefficient at 300 K, on structures that the potentials relaxed and DFT didn't.", "At 300 K the mean linear coefficient is 5.0 × 10⁻⁶/K. The mean coefficient is 3.5 at 200 K, 6.2 at 400 K, 7.0 at 500 K, 7.9 at 700 K, 8.5 at 1000 K and 8.8 at 1300 K, and averages 7.4 from 300 to 1000 K. The modes and the stiffness are kept as at 0 K, so above 300 K a real crystal's coefficient usually rises further than these do. At 100 K these wavevectors give 2.3, which may be far off, since they stand poorly for the lowest modes.", "At 300 K the coefficient is the mean Grüneisen parameter, 1.28, times the heat capacity, 2.75 J/(K cm³), over three times the bulk modulus, 233.9 GPa by Reuss's bound, all at the volume that zero-point motion gives at 0 K. The first two multiply to the thermal pressure coefficient, by which the pressure rises at fixed volume: 3.52 MPa/K. The full quasi-harmonic approximation, which lets the crystal soften as it swells and here, as a simplification, takes each frequency as a straight line in the strain, gives 5.2 × 10⁻⁶/K, which is no surer.", "The lowest third of the modes, at 281 cm⁻¹ on average and with 77% of their kinetic energy on B, have a Grüneisen parameter of 1.38, and add 2.9 × 10⁻⁶/K to the mean coefficient. For the middle third (647 cm⁻¹, 100% on B) those are 1.13 and 1.4, and for the highest (960 cm⁻¹, 100% on B) 1.23 and 0.7. In the coarser set of wavevectors the parameters differ from these by up to 0.98, and the frequencies by up to 2%. Modes with a negative Grüneisen parameter cancel 2% of what the rest adds. In the coarser set that share is 2%.", "Zero-point motion changes the static crystal's volume by +1.15%, and warming to 300 K by a further +0.25%, which makes 7.82 Å³ per atom. That takes the bulk modulus from the static crystal's 241.6 GPa to 232.2. The heat capacity at 300 K is 12.9 J/(K·mol of atoms) at constant volume, and 13.0 at constant pressure. Of each, 0.1 is the electrons'.", "The calculated modes' frequencies follow, in cm⁻¹ at the volume of 0 K, with each one's Grüneisen parameter under an even pressure in brackets. At q = (1/2, 0, 0), which stands for 25.0% of the zone: 81 (4.08), 2 × 87 (2.52), 214 (−0.50), 2 × 231 (0.77), 2 × 292 (0.79), 300 (1.18), 406 (0.44), 2 × 438 (0.44), 456 (0.08), 529 (1.25), 551 (0.55), 570 (1.17), 601 (1.06), 2 × 615 (1.02), 682 (1.20), 2 × 682 (1.32), 2 × 739 (1.21), 755 (1.32), 787 (1.03), 807 (1.26), 831 (1.34), 2 × 840 (1.20), 2 × 896 (1.17), 985 (1.26), 1020 (1.23), 1025 (1.27), 1070 (1.41), 2 × 1074 (1.23), 1085 (1.23). At q = (1/2, 1/2, 0), which stands for 50.0% of the zone: 63 (6.56), 87 (3.21), 89 (3.24), 185 (−0.44), 257 (0.10), 279 (0.67), 303 (0.86), 311 (0.70), 361 (0.50), 382 (0.15), 441 (0.63), 445 (0.36), 456 (0.06), 464 (1.11), 553 (0.87), 567 (1.11), 572 (1.14), 606 (0.99), 662 (1.39), 667 (1.43), 675 (1.17), 677 (1.27), 685 (1.24), 723 (1.11), 754 (1.22), 777 (1.23), 812 (1.40), 837 (1.34), 864 (1.08), 879 (1.11), 898 (1.13), 912 (1.13), 987 (1.22), 1023 (1.27), 1028 (1.27), 1055 (1.26), 1061 (1.38), 1063 (1.21), 1063 (1.29). At W, which stands for 25.0% of the zone: 2 × 72 (4.90), 84 (3.99), 206 (−1.26), 2 × 305 (0.37), 331 (0.68), 340 (−0.13), 357 (0.04), 400 (0.91), 2 × 407 (0.61), 2 × 466 (0.58), 529 (1.04), 580 (1.13), 582 (1.09), 615 (0.94), 2 × 640 (1.28), 2 × 661 (1.41), 688 (1.41), 710 (1.06), 767 (1.35), 2 × 804 (1.43), 815 (1.08), 878 (1.06), 2 × 899 (1.10), 943 (1.11), 981 (1.19), 1036 (1.33), 1040 (1.28), 2 × 1043 (1.22), 2 × 1057 (1.33).", "In DFT the crystal has no imaginary mode at the wavevectors that were calculated for these numbers, near the volume that zero-point motion gives it. The electrons are smeared by 0.25 eV, which can hide an instability that comes from states near the Fermi level. The crystal is stable throughout the zone in the learned potentials PET-OMAD, PET-MAD and PET-OMat, on structures that the potentials relaxed and DFT didn't. Left out are defects, melting and other changes of phase, and any anharmonicity beyond the modes' shift with strain.", "A separate calculation of its harmonic spectrum, by frozen waves, found no imaginary mode at its own wavevectors."]}, "run_times": {"this_property": ["The learned potential PET-OMAD, relaxation, and quasi-harmonic phonons in supercells (13-atom unit cell): 77 s on 4 vCPUs (AMD EPYC).", "The learned potential PET-MAD, relaxation, and quasi-harmonic phonons in supercells (13-atom unit cell): 83 s on 4 vCPUs (AMD EPYC).", "The learned potential PET-OMat, relaxation, and quasi-harmonic phonons in supercells (13-atom unit cell): 78 s on 4 vCPUs (AMD EPYC).", "r²SCAN single point, 8 runs (13 atoms, 7×7×7 k-mesh): 6 to 7 s each on 4 vCPUs (AMD EPYC), summing to 54 s.", "r²SCAN single point, 42 runs: from 12 s (26 atoms, 168 k-points) to 46 s (52 atoms, 96 k-points) on 16 vCPUs, summing to 19 min.", "Together these used 5.3 vCPU-hours."]}}